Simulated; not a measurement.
{"formula": "V6NS2", "space_group": "C2/m", "property": "Bader charges", "method": {"name": "r²SCAN, with Bader's analysis of the density", "program": "our DFT code", "known_error": "In our tests on over 100 crystals, our DFT code's and VASP's mean charges of an element differed by 0.01 e in the median, and by about 0.3 e at most, in perchlorates, where our DFT code's match a calculation with all the electrons."}, "notes": ["Sites are numbered by element in the order of the structure's list, and are given only where an element's atoms differ by 0.05 e or more.", "A Bader charge is not an oxidation state: in a salt it's usually smaller, and in an alloy it also counts how the atoms share the space.", "Our own script averages the atoms' charges, and gives any maximum of the density on a bond between two like atoms of a non-metal or metalloid to those atoms.", "Electrons between the atoms, as in an electride, count as an atom's unless the density has a maximum there."], "caution": "The crystal's structure or ground state is in some doubt; see the notes after the results.", "values": {"mean_charges_e": {"V": 0.8, "N": -1.71, "S": -1.55}, "charges_of_unlike_sites_e": {"V1": 0.77, "V2": 0.5, "V3": 1.13}, "mean_basin_volumes_Å3": {"V": 10.7, "N": 9.7, "S": 16.4}}, "structure": {"cell": {"a": 9.735, "b": 3.127, "c": 7, "beta": 91}, "sites": [["V", "4i", 0.0449, 0, 0.7156], ["V", "4i", 0.3535, 0, 0.567], ["V", "4i", 0.3776, 0, 0.9496], ["N", "2a", 0, 0, 0], ["S", "4i", 0.2643, 0, 0.2437]], "relaxed_in": "r²SCAN", "starting_structure": "a calculated one from the Alexandria database"}, "ground_state": {"method": "r²SCAN", "program": "our DFT code", "energy_above_hull_meV_per_atom": 147, "magnetic_order": "antiferromagnetic", "kind_of_order_is_decided_in_this_method": false}, "notes_on_the_results": {"notes": ["The remaining notes are on the crystal's structure and ground state.", "The magnetic order is undecided, since the lowest states are too close to rank with confidence. DFT often gives a metal weak moments that the real one lacks, so this one's may not be real."]}, "run_times": {"this_property": ["Our DFT code, r²SCAN single point with Bader charges (9 atoms, 864 k-points, spin-polarised): 2.6 min on 16 vCPUs (Intel Xeon)."]}}